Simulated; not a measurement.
{"property": "local vibrational modes of a defect", "host": "germanium", "formula": "Ge", "defect": "As on a site of Ge paired with C on a site of Ge", "symbol": "As_Ge–C_Ge", "charge": "-1", "space_group_of_the_host": "Fd-3m", "series": ["Local modes of C on a site of Ge paired with another defect, in germanium", "Local modes of As_Ge–C_Ge in germanium, by charge", "Local modes of As_Ge–C_Ge(-1) across hosts"], "method": "Every value is calculated by DFT, and not measured, in the plane-wave PAW program VASP 6.6.1, and is in the meta-GGA r²SCAN unless it's under another method's name. The cell has 64 sites, on the measured lattice (at 298 K, doi:10.1107/S0021889875010965), with a shifted 2×2×2 k-mesh, a cutoff of 500 eV and the PAW files As_GW, C_GW_new and Ge_d. Its charge has a uniform background, and its forces no correction for that. Each run began with a rough one in PBEsol, from neutral atoms, whose mismatch in charge can set off a BRMIX warning there. The form and spin that it starts from were the lowest at this charge in HSE06, in a search of many sites, shapes and spins in our DFT code, on an earlier build, in which this charge is stable for some Fermi levels. That leaves out states whose carrier spreads into the host's bands. Such a search misses a lower form in about 4% of cases. r²SCAN relaxed that start, and moved the light atom (C#1) by ±0.02 Å along three axes. The other force constants began as the perfect supercell's in r²SCAN, with guessed springs for new bonds. Those that a local mode needs were then calculated, by further moves along it, until at least 95% of it lay along calculated moves. That analysis is by our own code. To compare methods, the GGAs PBEsol and RPBE were each set to relax the defect in that cell, and to move it there along the highest of those modes, up to three (only the highest of a degenerate set), allowing for a small change in their shape. All keep that one lattice. Each method's own would change its values. There is no dispersion term, spin–orbit coupling, temperature or zero-point expansion of the lattice.", "lab_check": "For modes of heavier atoms, r²SCAN passed a check against 45 measured lines in semiconductors, with none in an oxide. It found no mode for one. Its harmonic values of the rest were 2.0% off on average and 9% at worst, and its changes between defects in one host were 8% off, with the right sign in 269 of the 270 that were over 3%. HSE06 was about 2% off, and PBEsol and RPBE 3 to 4% too low. Over both H and heavier atoms, 45 isotope shifts were 4.6% off. Most of the measured lines were read in abstracts, reviews and tables, and no mode in a gap of the host's bands was among them.", "known_error": "No larger cell was tried in this host. In silicon, a cell of this size with this k-mesh mostly gave wavenumbers up to 3% lower than one of 216 sites, and another structure for H beside Pt or Ag. Harder PAW files at 950 eV changed 115 defects' modes by 0.5% on average and 7% at most. Moving every atom changed three defects' by at most 0.2%. A mode near a band's edge can count as local in one cell and not in another, and one can be missed if it's weakly localised, above all in a gap, or if it lies mostly on a displaced neighbour. Under 1,000 cm⁻¹ HSE06's values, which come from its forces, are now and then rough. ", "definitions": "A local mode here lies outside the perfect crystal's phonon bands (over 1% above their top, or in a gap and 2.5% clear of them), and has at least 30% of its kinetic energy on the light atoms and their neighbours. The defect's other atoms may have modes of their own, which are given apart, and only where they were calculated and lie over 2% above the bands. The point group is that of the atoms within about 3 Å of the defect, to 0.05 Å. Modes that it makes degenerate are given as one, at their mean, since the cell's shape and its k-points can split them, and can lower the point group too. Wavenumbers are harmonic unless they're called anharmonic, and are for each element's commonest isotope. Whether a mode shows in infrared absorption or Raman scattering isn't calculated. A light atom's force constants and own wavenumbers are with every other atom held, along its three principal axes, and aren't lines of a spectrum. Its quartiles are those of the wavenumbers among which its kinetic energy along that axis is shared once all atoms move. Inside the host's bands these are rough, since they rest mostly on the perfect crystal's force constants, and are no sharp lines. A small v is a vacancy.", "notes": ["In the search this charge was not stable in r²SCAN, so it may not occur in equilibrium.", "A light atom's bond is 1.0% off that of the search, whose cell had 216 sites, so this cell may be too small for it.", "In a cell of 64 sites with one k-point its structure, its electrons or its highest mode changed, so the methods aren't compared there, and HSE06 wasn't run.", "Its values may then still depend on the cell's size and the k-points.", "PBEsol has no values, as by our test it relaxed to another structure, or put the unpaired electrons elsewhere.", "RPBE has no values, as by our test it relaxed to another structure, or put the unpaired electrons elsewhere."], "structure_in_r²SCAN": {"shape": "One As lies on a 4-fold site of Ge, with 3 Ge at 2.47 to 2.48 Å and 1 C at 3.01 Å. One C lies 0.70 Å from a 4-fold site of Ge, with 3 Ge at 1.96 Å. Those two atoms are 3.01 Å apart.", "point_group": "C3v", "atoms_Å": {"C#1": "0.000 0.000 0.000", "Ge#2": "-0.890 0.890 1.500", "Ge#3": "-0.890 -1.500 -0.890", "Ge#4": "1.501 0.890 -0.890", "As#5": "1.739 -1.737 1.739"}, "largest_force_left_eV/Å": 0.005}, "electrons_in_r²SCAN": {"net_spin_μB": 0, "least_gap_within_one_spin_at_the_k_point_eV": 0.52, "energies_of_other_net_spins_above_it_unrelaxed_eV": {"2 μB": 0.35}}, "top_of_the_host's_phonon_bands_in_r²SCAN": "297 cm⁻¹, from the force constants of a perfect cell of 216 sites.", "local_modes": [{"r²SCAN_wavenumber_cm⁻¹": 666, "degeneracy": 2, "split_in_this_cell_into_cm⁻¹": [666, 666], "lies": "124% above the host's phonon bands", "shares_of_its_kinetic_energy": {"C#1": 0.93, "Ge#2": 0.02, "Ge#3": 0.02, "Ge#4": 0.02}, "isotopes_in_r²SCAN": [{"change": "¹³C in place of ¹²C at C#1", "wavenumber_cm⁻¹": 642, "shift_cm⁻¹": -24.3}]}], "light_atoms_in_r²SCAN": [{"atom": "C#1", "neighbours_Å": {"Ge#3": 1.958, "Ge#2": 1.958, "Ge#4": 1.959}, "principal_axes": [{"axis": "-0.09 -0.75 -0.66", "force_constant_eV/Å²": 18.3, "own_wavenumber_cm⁻¹": 643, "quartiles_cm⁻¹": [670, 670, 670]}, {"axis": "0.81 0.33 -0.48", "force_constant_eV/Å²": 18.2, "own_wavenumber_cm⁻¹": 642, "quartiles_cm⁻¹": [670, 670, 670]}, {"axis": "0.58 -0.58 0.58", "force_constant_eV/Å²": 1.54, "own_wavenumber_cm⁻¹": 187, "quartiles_cm⁻¹": [150, 180, 210]}]}], "bonds_by_method_Å": {"mean from C#1 to Ge#3, Ge#2 and Ge#4": {"r²SCAN": 1.959}}, "host_crystal": {"primitive_cell_Å": ["0.0000 2.8289 -2.8289", "-2.8285 -2.8288 0.0000", "0.0000 2.8289 2.8289"], "supercell_matrices": {"64 sites": [[2, 4, 2], [2, 0, 2], [2, 0, -2]]}}, "run_times": ["r²SCAN relaxation, force constants and local modes, in VASP, in the small cell, on a 2×2×2 k-mesh (64 atoms): 4,974 s on 32 vCPUs (Intel Xeon).", "r²SCAN relaxation and displacements, in VASP, in the small cell (64 atoms): 1,862 s on 16 vCPUs (AMD EPYC).", "PBEsol relaxation and displacements, in VASP, in the small cell, on a 2×2×2 k-mesh (64 atoms): 1,645 s on 32 vCPUs (AMD EPYC).", "RPBE relaxation and displacements, in VASP, in the small cell, on a 2×2×2 k-mesh (64 atoms): 1,867 s on 32 vCPUs (Intel Xeon).", "r²SCAN single point at another spin, in VASP, in the small cell, on a 2×2×2 k-mesh (64 atoms): 713 s on 32 vCPUs (AMD EPYC)."]}